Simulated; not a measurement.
{"material": "amorphous Al₆₁Mg₃₁Si₈ oxide", "nominal_atomic_percent": {"Al": 25.58, "Mg": 13.0, "O": 58.07, "Si": 3.35}, "how_its_cells_were_made": "The learned potential PET-MAD-S 1.6 cooled 6 melts of about 101 atoms (starting temperature 2900 to 3700 K) at 63 to 82 K/ps, with its pressure corrected to DFT's, to 45% of their starting temperature, and then to 300 K in a few ps. VASP, in r²SCAN+rVV10 without spin, then relaxed each glass's atoms and volume at 0 K. Springs kept the hot anions from pairing. So fast a quench leaves more disorder than a real glass has, and the composition may really crystallise or unmix.", "cells": 6, "density": {"method": "The volume that VASP's r²SCAN+rVV10 gave after the learned potential's quench.", "known_error": "It was 4% from the measured density (root mean square) in 45 oxide glasses and dense films.", "g_per_cm3": 3.04}, "thermal_conductivity": {"method": "Calculated by the harmonic theory of Allen and Feldman, in r²SCAN+rVV10 without spin, by our plane-wave PAW DFT code. That relaxed each cell's atoms again at its volume, to 0.003 eV/Å, and found its force constants by perturbation theory, at 500 eV and Γ. They were interpolated to 4×4×4 wavevectors, with the long-ranged forces of the Born charges. A mode's diffusivity sums its couplings to the others by the heat flux, and we gave that sum's delta function a Gaussian's standard deviation of 1.4 to 1.5 meV, which is four spacings of the lower half of the modes. The modes have Bose–Einstein statistics, and the structure is frozen at every temperature. Anharmonicity, the long free paths of sound waves, any electrons' heat and a film's interfaces are left out.", "known_error": "It usually reads low, and it failed its check on films. For about 55 bulk oxide glasses at room temperature, it gave a median 0.8 of the measured value, and 0.65 to 1.1 for eight in ten. About a quarter of those were measured as diffusivities, which we multiplied by our own heat capacities. For 19 oxide and nitride films the median was 0.8 too, but that range was 0.5 to 1.6, and it predicted the changes between one laboratory's films no better than assuming none. In–Zn and In–Ga–Zn oxides read 0.45 to 0.75, and no oxide of Hf or Zr could be checked. Other temperatures are nearly unchecked, and the cold values can be much lower still, as Si₃N₄'s was at 100 K.", "numerical_tests": "In tests on three to fourteen oxide cells each, other k-points, a higher cutoff or HSE06 moved the value at 300 K by under 2%. Twice the atoms moved Al₂O₃'s by 2%, and SiO₂'s by −1 ± 8%. VASP's force constants, with our own sum, agreed within 3% in two cells.", "cautions": ["Some of these results are doubtful; see the notes after them."], "at_300_k_w_per_m_k": 1.43, "its_standard_error_over_the_cells": 0.03, "by_cell_at_300_k_w_per_m_k": {"1": 1.38, "2": 1.47, "3": 1.53, "4": 1.45, "5": 1.32, "6": 1.45}, "thermal_diffusivity_at_300_k_mm2_per_s": 0.581, "by_temperature_w_per_m_k": {"100 K": 0.585, "150 K": 0.907, "200 K": 1.14, "250 K": 1.31, "300 K": 1.43, "400 K": 1.59, "500 K": 1.68, "600 K": 1.73}, "notes_on_the_results": {"cautions": ["In cell 3, halving or doubling the Gaussian changes the value at 100 K by 17%."]}}, "minimum_thermal_conductivity": {"method": "Cahill and Pohl's formula, for comparison, with the speeds of sound from Voigt's averages of VASP's r²SCAN+rVV10 elastic constants. For those a learned potential proposed how the ions follow a strain.", "known_error": "For about 75 oxides and nitrides, the value at 300 K was a median 1.0 times the measured one, and 0.7 to 1.6 for eight in ten. Such cells' Young's moduli average about a fifth under the measured ones, so the speeds are probably a tenth low.", "longitudinal_and_transverse_speeds_km_per_s": [7.45, 4.13], "at_300_k_w_per_m_k": 1.4, "at_high_temperature_w_per_m_k": 1.8}, "thermodynamics": {"method": "Our harmonic sums over the same r²SCAN+rVV10 modes of our DFT code, at constant volume.", "known_error": "They weren't checked against measurements. They leave out anharmonicity, expansion, the glass transition and the configurational entropy.", "heat_capacity_j_per_g_k": {"100 K": 0.246, "150 K": 0.427, "200 K": 0.584, "250 K": 0.711, "300 K": 0.811, "400 K": 0.948, "500 K": 1.03, "600 K": 1.08}, "vibrational_entropy_at_300_k_j_per_k_and_mole_of_atoms": 14.0, "zero_point_energy_mev_per_atom": 87.8}, "vibrations": {"method": "Our sums over the same harmonic r²SCAN+rVV10 modes and Allen–Feldman diffusivities of our DFT code, with the cells pooled. A participation ratio is 1 where all atoms share a mode's energy equally.", "known_error": "They weren't checked against measurements. In four cells of various glasses, VASP's wavenumbers agreed within about 5 cm⁻¹ (root mean square). So small a cell describes the lowest band poorly, and overstates a localised mode's participation ratio.", "columns": ["per cent of the modes", "their mean diffusivity in mm²/s", "per cent of the conductivity at 300 K", "their mean participation ratio at Γ", "per cent of the infrared intensity at Γ, by the Born charges of every cell"], "by_wavenumber_per_cm": {"0 to 100": [2.8, 1.325, 9.6, 0.36, 0.6], "100 to 200": [11.8, 0.756, 22.2, 0.47, 3.1], "200 to 300": [15.3, 0.695, 24.6, 0.48, 6.0], "300 to 400": [14.6, 0.61, 18.5, 0.5, 8.4], "400 to 500": [13.2, 0.498, 11.8, 0.47, 13.1], "500 to 600": [11.3, 0.357, 6.1, 0.41, 14.8], "600 to 700": [10.3, 0.277, 3.5, 0.33, 16.8], "700 to 800": [8.2, 0.234, 1.9, 0.25, 14.7], "800 to 900": [6.9, 0.213, 1.1, 0.17, 12.3], "900 to 1000": [4.0, 0.195, 0.5, 0.1, 6.6], "1000 to 1100": [1.5, 0.124, 0.1, 0.05, 3.1], "1100 to 1200": [0.2, 0.037, 0.0, 0.02, 0.5]}}, "dielectric_response": {"method": "Perturbation theory in r²SCAN+rVV10 by our DFT code, on a shifted 2×2×2 mesh, with the ions' part from the harmonic modes at Γ. One soft mode can dominate that part in a cell, so these are medians over every cell.", "known_error": "These weren't themselves checked against measurements. In 356 oxide cells both constants were a median 2% above those of a method in VASP, whose static constant erred by about 25% against measured oxides. That one was 1.6 to 1.8 times too high for five of nine films with much La or Zr, and only 0.4 to 0.6 of the four highest measured constants, those of Nb₂O₅, SrTa₂O₆, LaLuO₃ and a bismuth borate.", "electronic_dielectric_constant": 2.78, "static_dielectric_constant": 9.1, "mean_born_charges_e": {"Al": 2.68, "Mg": 2.02, "O": -1.81, "Si": 3.05}}, "run_times": ["r²SCAN+rVV10 relaxation, perturbation theory with a field and Allen–Feldman sums in our DFT code, 6 runs (100 to 103 atoms): 337 to 437 s each on 16 vCPUs (AMD EPYC)."]}